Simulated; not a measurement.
{"formula": "K3Er3ZrS8", "space_group": "R-3m", "property": "orbital make-up of the electronic states", "method": {"name": "r²SCAN+rVV10, with Löwdin's projections of the states", "program": "our DFT code", "known_error": "In our tests on 61 crystals, our DFT code and VASP agreed within 0.05 eV on a centre and 1 point on a share nine times in ten, but another choice of orbitals often changes a share by 10 to 60% of itself, and typically moves a centre by 0.1 eV, or by 0.3 for an early metal's d and 0.7 for a metal's p."}, "notes": ["Our DFT code projects the states on free atoms' orbitals, made orthogonal by Löwdin's method, and our own script averages over energy, so counts and shares are approximate.", "A shell's centre is the mean energy of the middle 80% of its filled states, over all its element's atoms, and its marks are the means around their 10% and 90% points. Its count includes its share of the bonds, so a formally empty shell has one too.", "Energies are from the valence-band top, and states are counted down to −17 eV. A shell may have gaps between its marks, so its centre is a mean and needn't be a level. Weight in a distant band can pull a mark far out, and the centre too.", "The shares of the highest filled and the lowest empty state are means over any states that are degenerate with them. Those within 0.3 eV can differ, since a flatter band nearby can outweigh that state.", "The rest of the states lies in shells that aren't named, such as most elements' outer s, or in no orbital, as between the atoms. Most metals' empty p shells aren't projected on, so their neighbours' counts and shares take in part of that weight.", "The d shell of Er is wide enough to take in part of the neighbours' states, so its weight in the filled states can be too high.", "The remaining notes are on the crystal's structure and ground state.", "Er is calculated as trivalent, with its 4f electrons held in the core, so their moment and levels are left out. Its PAW file is pslibrary's, regenerated with an added f projector that was set by agreement with VASP.", "The gap in r²SCAN+rVV10 is usually too narrow, but the 4f levels that are left out, above all Pr's and Tb's, can really lie inside a wide gap, and make the real one narrower still."], "values": {"filled_shells": {"K 3p": {"electrons_per_atom": 6.0, "centre_eV": -12.83, "lower_mark_eV": -13.0, "upper_mark_eV": -12.4}, "Er 5d": {"electrons_per_atom": 1.8, "centre_eV": null, "lower_mark_eV": null, "upper_mark_eV": -1.2}, "Zr 4d": {"electrons_per_atom": 2.5, "centre_eV": null, "lower_mark_eV": null, "upper_mark_eV": -1.6}, "S 3p": {"electrons_per_atom": 4.9, "centre_eV": -1.69, "lower_mark_eV": -2.9, "upper_mark_eV": -0.6}}, "shares_within_0.3_eV_of_the_valence_band_top_percent": {"S 3p": 96, "Er 5d": 2, "Zr 4d": 1, "the rest": 2}, "shares_within_0.3_eV_of_the_conduction_band_bottom_percent": {"Zr 4d": 51, "Er 5d": 26, "S 3p": 12, "the rest": 10}, "shares_of_the_highest_filled_state_percent": {"S 3p": 99, "the rest": 1}, "shares_of_the_lowest_empty_state_percent": {"Zr 4d": 47, "Er 5d": 31, "S 3p": 12, "the rest": 11}}, "structure": {"cell": {"a": 7.804, "c": 22.124}, "sites": [["K", "9d", 0.5, 0, 0.5], ["Er", "9e", 0.5, 0, 0], ["Zr", "3a", 0, 0, 0], ["S", "6c", 0, 0, 0.2662], ["S", "18h", 0.1601, 0.8399, 0.0651]], "relaxed_in": "r²SCAN+rVV10", "starting_structure": "a calculated one from the Alexandria database"}, "ground_state": {"method": "r²SCAN+rVV10", "program": "our DFT code", "energy_above_hull_meV_per_atom": 0, "magnetic_order_without_4f_moments": "none"}, "notes_on_the_results": {"notes": ["Part of Er 5d lies far down, among the s bands, which pull its lower mark down to −11.3 eV, and can pull its centre too, which comes out at −3.24 eV, so neither is given as a value.", "Part of Zr 4d lies far down, among the s bands, which pull its lower mark down to −9.2 eV, and can pull its centre too, which comes out at −2.83 eV, so neither is given as a value.", "The highest energy at which K 3p holds most of the states is −12.70 eV, and the next band begins 0.40 eV above that."]}, "run_times": {"this_property": ["Our DFT code, r²SCAN+rVV10 single point with density of states (15 atoms, 4×4×4 k-mesh, 9×9×9 k-mesh for the density of states): 20 s on 16 vCPUs (AMD EPYC)."]}}